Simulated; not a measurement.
{"formula": "Ta3O7F", "space_group": "Cmmm", "property": "effective masses", "method": {"name": "r²SCAN without spin–orbit coupling or phonons, as the bare bands' conductivity masses, averaged over each edge's carriers at 300 K", "program": "The DFT code and BoltzTraP2 26.3.1", "known_error": "In our tests against HSE06 with spin–orbit coupling, r²SCAN's mean masses were 8% off for the electrons of 12 semiconductors and 13% off for the holes of nine, which were mostly too light."}, "notes": ["A carrier's mass is the harmonic mean over directions.", "The distance to the next band is the least at one k-point, among the states within 0.1 eV of the edge.", "Coordinates of k are in the reciprocal axes of the conventional cell.", "The remaining notes are on the crystal's structure and ground state.", "The gap in r²SCAN is typically 20 to 30% too narrow, by our tests."], "caution": "The crystal's structure or ground state is in some doubt; see the notes after the results.", "values": {"electron_mass_mₑ": 0.5, "electron_masses_by_direction_mₑ": {"along c": 0.26, "along a": 0.87, "along b": 1.0}, "electron_density_of_states_mass_mₑ": 1.2, "effective_density_of_conduction_states_at_300_K_per_cm3": 3.4e+19, "conduction_bottom_at": "zone-boundary point k = (0.5, 0.5, 0)", "distance_to_the_next_conduction_band_eV": 0.21, "hole_mass_mₑ": 2.3, "hole_masses_by_direction_mₑ": {"along c": 1.4, "along a": 2.3, "along b": 5.8}, "hole_density_of_states_mass_mₑ": 4.0, "effective_density_of_valence_states_at_300_K_per_cm3": 2e+20, "valence_top_at": "zone-boundary point k = (0, 1, 0.5)", "distance_to_the_next_valence_band_eV": 0.18}, "structure": {"cell": {"a": 6.443, "b": 10.71, "c": 3.843}, "sites": [["Ta", "2a", 0, 0, 0], ["Ta", "4i", 0, 0.302, 0], ["O", "2d", 0, 0, 0.5], ["O", "4j", 0, 0.3147, 0.5], ["O", "8p", 0.1913, 0.1463, 0], ["F", "2b", 0.5, 0, 0]], "relaxed_in": "r²SCAN", "starting_structure": "a calculated one from the Materials Project"}, "ground_state": {"method": "r²SCAN", "program": "dft", "energy_above_hull_meV_per_atom": 0, "magnetic_order": "none"}, "notes_on_the_results": {"notes": ["The remaining notes are on the crystal's structure and ground state.", "Learned potentials relaxed some other structures of this formula and put them higher, and DFT didn't calculate them, so one may still be lower."]}, "run_times": {"this_property": ["r²SCAN single point with band energies (11 atoms, 72 k-points, bands at 74 k-points): 10 s on 4 vCPUs (AMD EPYC).", "r²SCAN single point with band energies, 5 runs (11 atoms, 72 k-points): from 7 s (bands at 212 k-points) to 9 s (bands at 320 k-points) on 16 vCPUs (AMD EPYC), summing to 40 s.", "BoltzTraP2, band interpolation and Boltzmann transport (11 atoms, 5 bands, 783 irreducible k-points): 42 s on 4 vCPUs (AMD EPYC).", "Together these used 14 vCPU-minutes."]}}